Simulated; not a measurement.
{"formula": "MgO", "space_group": "P6_3/mmc", "property": "refractive index and optical absorption", "method": {"name": "r²SCAN by independent particles, moved to HSE06's gap, without excitons, local fields, phonons or spin–orbit coupling", "program": "dft", "known_error": "In our tests on 54 crystals with direct gaps over 1.2 eV, it missed the refractive index measured below the gap by 3% on average, while Abbe numbers were about a quarter too high, and absorption near the edge was often only half the measured."}, "notes": ["The onsets rest on HSE06's gap, which is too narrow in such oxides, and leave out excitons, which lower a real edge and so take back some of that error: little of it in MgO, and more than all of it in cubic Li₂O.", "The remaining notes are on the crystal's structure and ground state.", "The gap in r²SCAN is typically 20 to 30% too narrow, by our tests."], "structure": {"cell": {"a": 2.965, "c": 29.46}, "sites": [["Mg", "2a", 0, 0, 0], ["Mg", "2b", 0, 0, 0.25], ["Mg", "4f", "1/3", "2/3", 0.0825], ["Mg", "4f", "1/3", "2/3", 0.6649], ["O", "4e", 0, 0, 0.1237], ["O", "4f", "1/3", "2/3", 0.2061], ["O", "4f", "1/3", "2/3", 0.5412]], "relaxed_in": "r²SCAN", "starting_structure": "a calculated one from the Alexandria database"}, "values": {"refractive_index_at_long_wavelengths": 1.69, "electronic_permittivity": 2.87, "refractive_index_at_589_nm": 1.71, "birefringence_at_long_wavelengths": 0.004, "birefringence_at_589_nm": 0.004, "abbe_number": 63, "onset_of_direct_absorption_at_1_per_μm_eV": 6.06, "onset_above_band_gap_eV": 0.04, "onset_of_direct_absorption_at_10_per_μm_eV": 6.99, "direct_absorption_at_589_nm_per_μm": 0, "efficiency_of_an_ideal_solar_cell_0.5_μm_thick_by_direct_absorption_percent": 0.0}, "measured": ["Measured on MgO (phase not stated): electronic permittivity 2.95 (square of refractive index, labelled sodium D line).", "Measured on MgO (Fm-3m): electronic permittivity 3 (from n squared).", "Measured on MgO (Fm-3m): refractive index 1.71 (at 2000 nm).", "Measured on MgO (Fm-3m): refractive index 1.66 (polycrystal, at 4300 nm, hot-pressed).", "Measured on MgO (Fm-3m): refractive index 1.7227 (polycrystal, at 1000 nm, 293 K)."], "ground_state": {"method": "r²SCAN", "program": "dft", "energy_above_hull_meV_per_atom": 44, "magnetic_order": "none"}, "notes_on_the_results": {"notes": ["Every transition is moved up by 0.85 eV, which makes the least direct gap 6.03 eV, as in HSE06. That is also its band gap, to within 0.02 eV.", "The transition across r²SCAN's least direct gap, at Γ, is allowed: its Kane energy 2|p|²/m is 3.03 eV, as a mean over polarisations (0.00 across c and 9.1 along c). That is summed over the 3 transitions within about 0.03 eV of the lowest. Another strong transition lies only 0.05 eV higher, and isn't counted.", "The polarisations' onsets lie close together: their spread, from where one reaches 1 per μm to where all do, is 0.06 eV.", "Up to 13 eV, the mean ε₂, smoothed, has a peak of 3.0 at 10.9 eV.", "The remaining notes are on the crystal's structure and ground state.", "The crystal lies 44 meV per atom above another structure of this formula, a measured one (COD 9006768) in space group Fm-3m."]}, "run_times": {"this_property": ["HSE06 single point with band energies (24 atoms, 49 k-points, bands at 6 k-points): 23 s on 16 vCPUs (AMD EPYC).", "r²SCAN single point with independent-particle optics, 2 runs (24 atoms, 100 k-points): 16 s (1 k-point for the optics, 39 empty bands) and 8.7 min (57 empty bands) on 4 vCPUs (AMD EPYC).", "Together these used 42 vCPU-minutes."]}}